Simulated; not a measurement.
{"formula": "Au3In", "space_group": "Pmmn", "property": "vacancy", "of": {"defect": "In vacancy", "ends_as": "Au on In's site beside a vacancy of Au", "charge": 0}, "method": {"name": "r²SCAN supercell, relaxed in a fixed cell", "program": "dft", "known_error": "In 25 pure metals the vacancy's energy was 0.3 eV from the measured one on average and up to 1.1 eV off; no alloy or metallic compound was checked, and of magnetic compounds only two oxides, whose O vacancies were 0.3 and 0.9 eV too high."}, "notes": ["It is in a supercell of 64 atoms that repeats every 11.2 Å.", "Its cell was run without spin, so no moment was looked for.", "In the compound the chemical potential of In is at most its element's, and wherever it is lower, the vacancy costs less by as much.", "The values leave out spin–orbit coupling."], "caution": "Some of these results are doubtful; see the notes after them.", "structure": {"origin_choice": 2, "cell": {"a": 4.745, "b": 6.01, "c": 5.157}, "sites": [["Au", "2a", 0.25, 0.25, 0.1612], ["Au", "4e", 0.25, 0.0016, 0.6651], ["In", "2b", 0.25, 0.75, 0.1707]], "relaxed_in": "r²SCAN", "starting_structure": "a measured one from the Crystallography Open Database"}, "values": {"formation_energy_with_its_atom_put_in_its_element_eV": 1.04, "the_same_with_no_atom_moved_eV": 1.37, "element_as": "tetragonal In (space group I4/mmm)", "change_of_net_moment_muB": null}, "ground_state": {"method": "r²SCAN", "program": "dft", "energy_above_hull_meV_per_atom": 1, "magnetic_order": "none"}, "notes_on_the_results": {"notes": ["The energy with no atom moved is rough, since it adds the gain by relaxing as found on the relaxation's coarser k-points.", "Relaxing moves the nearest atoms: 12 Au by between 2.87 Å inwards and 0.02 Å outwards. One Au atom moves into the empty site and leaves its own, so the defect is an antisite beside a vacancy of Au. The distances that shorten by 0.4 Å or more, to under 3.6 Å, are 1 Au–Au from 4.75 to 2.94 Å, 2 Au–Au from 5.11 to 2.96 Å, 2 Au–Au from 4.17 to 2.97 Å and 2 Au–Au from 5.59 to 2.98 Å.", "The final run's finer k-points lowered the vacancy's energy by 0.25 eV, which is included. A learned potential (PET-OMat) gave DFT its first guess. It also pushed the atoms around this vacancy to look for other minima, and the lowest that it reached in that way led DFT to the form that counts. Such a search can miss a still lower one. Also relaxed: the same site from its first guess, 0.17 eV higher (its largest move is Au's 0.12 Å).", "The remaining notes are on the crystal's structure and ground state.", "Learned potentials relaxed some other structures of this formula and put them higher, and DFT didn't calculate them, so one may still be lower."]}, "run_times": {"this_property": ["The learned potential PET-OMat, relaxations of a supercell with a vacancy (63 atoms, 1 defect position): 35 s on 16 vCPUs (AMD EPYC).", "r²SCAN relaxation in a fixed cell, 3 runs (16 k-points, 4 steps): from 57 s (63 atoms) to 80 s (64 atoms) on 16 vCPUs (AMD EPYC), summing to 3.4 min.", "r²SCAN single point, 4 runs: from 11 s (8 atoms, 1,000 k-points) to 3.5 min (63 atoms, 5×5×5 k-mesh) on 16 vCPUs (AMD EPYC), summing to 6.6 min.", "r²SCAN single point (8 atoms, 128 k-points): 9 s on 4 vCPUs (AMD EPYC).", "Together these used 2.8 vCPU-hours.", "Its runs, timed or not, include those on the perfect crystal, but not any shared ones behind its element's energy."]}}